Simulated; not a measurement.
{"material": "amorphous Si₀.₆Y₀.₄O₁.₅₄N₀.₁₇ on 4H-SiC", "family": "amorphous insulators on GaN and silicon carbide", "design": {"channel": "4H-SiC", "host": "Si", "guest": "Y", "share": 0.4, "nitrogen": 0.1}, "what": "one periodic stack of amorphous Si₀.₆Y₀.₄O₁.₅₄N₀.₁₇ and 4H-SiC(0001), with two interfaces", "formula": "Y16C120H24N8O72Si144", "method": "Quenched from the melt with the learned potential PET-MAD, and partly relaxed in r²SCAN with the channel's inner planes held. The barriers use this stack's line-up, HSE06 edges for the channel, and dielectric-dependent PBE0 edges for the vibrating glass. The channel is two mirrored halves, whose backs are capped with hydrogen and face each other across a gap.", "check_against_measurements": {"summary": "Barriers for holes were compared with 18 photoemission values from three groups, mostly of simple oxides on GaN. A change of insulator within one group's values was 0.63 eV off, against 1.03 eV for predicting no change, but among the metal oxides alone it was hardly better than predicting no change. Barriers for electrons failed the same check (1.6 eV off, no better than no change), and oxynitrides, the interface's own dipole and the other properties are unchecked.", "properties": {"barrier for holes": {"bar": "missed, with an error in a change of 0.63 eV, where 0.5 was allowed and predicting no change gives 1.03", "least_change_taken_as_resolved": "0.65 eV"}}, "failed": {"barrier for electrons": "an error in a change of 1.63 eV, against a bar of 0.50 and 1.60 for predicting no change"}}, "known_limit": "Against 12 measured cases on GaN and SiC, ten of this method's conduction edges were within about 0.8 eV, as often high as low. MgO's was about 3 eV too low, and that of an oxide of Al and Ti 1.5 eV too high. So a change in the barrier for electrons between insulators was no better than predicting none.", "caveats": ["By our own rule, a cell is partly crystallised if its cations' strongest Bragg peak is over half a perfect crystal's. Glassy ones have 0.15 to 0.4 of it, and some lie between.", "The hybrid's gaps of these glasses can miss those of real films by about 2 eV either way. Silica's is 9.9 eV against a measured 8.9 (Afanas'ev and Stesmans, 2000), and MgO's barriers on GaN are 2.3 eV for holes and 0.1 for electrons, against a measured 1.2 and 2.8 (Supardan and colleagues, 2019)."], "against_photoemission": "This very pair wasn't compared. In the check's SiO₂ on 4H-SiC, the insulator's conduction edge over the channel's valence edge is 0.13 eV above one group's measured value, and the barrier for holes is 0.88 eV above one group's measured value. Nitrogen moves the valence edge, and this design may miss by another amount.", "quench_ps": 13.8, "partly_crystallised": false, "strongest_bragg_peak_of_the_cations": 0.231, "barriers_ev": {"electrons": 1.738, "holes": 1.97}, "r2scan_gap_at_one_k_point_ev": 2.762, "largest_force_left_ev_angstrom": 0.039, "structure_from_learned_potential": {"lattice_angstrom": [[9.228, 5.328, 0.0], [-9.228, 5.328, 0.0], [0.0, 0.0, 46.455]], "sites_fractional": [["Si", 0.9999, 0.5045, 0.5918], ["Si", 0.1628, 0.8328, 0.5878], ["Si", 0.0004, 0.0011, 0.5889], ["Si", 0.1724, 0.3389, 0.5929], ["Si", 0.3348, 0.6726, 0.59], ["Si", 0.3381, 0.1668, 0.5925], ["Si", 0.5024, 0.4992, 0.5919], ["Si", 0.6692, 0.8336, 0.5882], ["Si", 0.506, 0.9989, 0.5896], ["Si", 0.6683, 0.3322, 0.5909], ["Si", 0.8319, 0.6654, 0.589], ["Si", 0.8359, 0.1673, 0.5869], ["C", 0.1664, 0.6672, 0.5762], ["C", 0.3357, 0.9995, 0.5776], ["C", 0.1701, 0.1694, 0.5786], ["C", 0.3357, 0.5035, 0.5782], ["C", 0.5025, 0.8331, 0.5755], ["C", 0.501, 0.3322, 0.5772], ["C", 0.6661, 0.6656, 0.5766], ["C", 0.8357, 0.0007, 0.5747], ["C", 0.6683, 0.1668, 0.5761], ["C", 0.8332, 0.4992, 0.5763], ["C", 0.9979, 0.835, 0.5752], ["C", 0.0045, 0.338, 0.578], ["Si", 0.1662, 0.6662, 0.5357], ["Si", 0.334, 0.0003, 0.5361], ["Si", 0.1677, 0.1678, 0.5365], ["Si", 0.3336, 0.5003, 0.5366], ["Si", 0.5001, 0.833, 0.5352], ["Si", 0.5001, 0.3331, 0.5364], ["Si", 0.6661, 0.6658, 0.5358], ["Si", 0.8338, 0.9998, 0.5347], ["Si", 0.6665, 0.1668, 0.5354], ["Si", 0.8331, 0.4995, 0.5359], ["Si", 0.9993, 0.8336, 0.535], ["Si", 0.0016, 0.3351, 0.5363], ["C", 0.1667, 0.5, 0.5223], ["C", 0.3333, 0.8333, 0.5223], ["C", 0.1667, 1.0, 0.5223], ["C", 0.3333, 0.3333, 0.5223], ["C", 0.5, 0.6667, 0.5223], ["C", 0.5, 0.1667, 0.5223], ["C", 0.6667, 0.5, 0.5223], ["C", 0.8333, 0.8333, 0.5223], ["C", 0.6667, 1.0, 0.5223], ["C", 0.8333, 0.3333, 0.5223], ["C", 0.0, 0.6667, 0.5223], ["C", 0.0, 0.1667, 0.5223], ["Si", 0.1667, 0.5, 0.4815], ["Si", 0.3333, 0.8333, 0.4815], ["Si", 0.1667, 1.0, 0.4815], ["Si", 0.3333, 0.3333, 0.4815], ["Si", 0.5, 0.6667, 0.4815], ["Si", 0.5, 0.1667, 0.4815], ["Si", 0.6667, 0.5, 0.4815], ["Si", 0.8333, 0.8333, 0.4815], ["Si", 0.6667, 1.0, 0.4815], ["Si", 0.8333, 0.3333, 0.4815], ["Si", 0.0, 0.6667, 0.4815], ["Si", 0.0, 0.1667, 0.4815], ["C", 0.1667, 0.6667, 0.4679], ["C", 0.3333, 0.0, 0.4679], ["C", 0.1667, 0.1667, 0.4679], ["C", 0.3333, 0.5, 0.4679], ["C", 0.5, 0.8333, 0.4679], ["C", 0.5, 0.3333, 0.4679], ["C", 0.6667, 0.6667, 0.4679], ["C", 0.8333, 0.0, 0.4679], ["C", 0.6667, 0.1667, 0.4679], ["C", 0.8333, 0.5, 0.4679], ["C", 0.0, 0.8333, 0.4679], ["C", 0.0, 0.3333, 0.4679], ["Si", 0.1667, 0.6667, 0.4273], ["Si", 0.3333, 0.0, 0.4273], ["Si", 0.1667, 0.1667, 0.4273], ["Si", 0.3333, 0.5, 0.4273], ["Si", 0.5, 0.8333, 0.4273], ["Si", 0.5, 0.3333, 0.4273], ["Si", 0.6667, 0.6667, 0.4273], ["Si", 0.8333, 0.0, 0.4273], ["Si", 0.6667, 0.1667, 0.4273], ["Si", 0.8333, 0.5, 0.4273], ["Si", 0.0, 0.8333, 0.4273], ["Si", 0.0, 0.3333, 0.4273], ["C", 1.0, 0.5, 0.4139], ["C", 0.1667, 0.8333, 0.4139], ["C", 0.0, 0.0, 0.4139], ["C", 0.1667, 0.3333, 0.4139], ["C", 0.3333, 0.6667, 0.4139], ["C", 0.3333, 0.1667, 0.4139], ["C", 0.5, 0.5, 0.4139], ["C", 0.6667, 0.8333, 0.4139], ["C", 0.5, 1.0, 0.4139], ["C", 0.6667, 0.3333, 0.4139], ["C", 0.8333, 0.6667, 0.4139], ["C", 0.8333, 0.1667, 0.4139], ["Si", 1.0, 0.5, 0.3731], ["Si", 0.1667, 0.8333, 0.3731], ["Si", 0.0, 0.0, 0.3731], ["Si", 0.1667, 0.3333, 0.3731], ["Si", 0.3333, 0.6667, 0.3731], ["Si", 0.3333, 0.1667, 0.3731], ["Si", 0.5, 0.5, 0.3731], ["Si", 0.6667, 0.8333, 0.3731], ["Si", 0.5, 1.0, 0.3731], ["Si", 0.6667, 0.3333, 0.3731], ["Si", 0.8333, 0.6667, 0.3731], ["Si", 0.8333, 0.1667, 0.3731], ["C", 0.1667, 0.6667, 0.3595], ["C", 0.3333, 0.0, 0.3595], ["C", 0.1667, 0.1667, 0.3595], ["C", 0.3333, 0.5, 0.3595], ["C", 0.5, 0.8333, 0.3595], ["C", 0.5, 0.3333, 0.3595], ["C", 0.6667, 0.6667, 0.3595], ["C", 0.8333, 0.0, 0.3595], ["C", 0.6667, 0.1667, 0.3595], ["C", 0.8333, 0.5, 0.3595], ["C", 0.0, 0.8333, 0.3595], ["C", 0.0, 0.3333, 0.3595], ["H", 0.1667, 0.6667, 0.3365], ["H", 0.3333, 0.0, 0.3365], ["H", 0.1667, 0.1667, 0.3365], ["H", 0.3333, 0.5, 0.3365], ["H", 0.5, 0.8333, 0.3365], ["H", 0.5, 0.3333, 0.3365], ["H", 0.6667, 0.6667, 0.3365], ["H", 0.8333, 0.0, 0.3365], ["H", 0.6667, 0.1667, 0.3365], ["H", 0.8333, 0.5, 0.3365], ["H", 0.0, 0.8333, 0.3365], ["H", 0.0, 0.3333, 0.3365], ["Si", 0.0012, 0.5059, 0.0023], ["Si", 0.1689, 0.8374, 0.9997], ["Si", 0.0005, 0.0052, 0.0002], ["Si", 0.1657, 0.3428, 1.0], ["Si", 0.3359, 0.668, 0.9999], ["Si", 0.3327, 0.1761, 0.9991], ["Si", 0.5052, 0.5014, 0.0003], ["Si", 0.664, 0.8387, 0.9979], ["Si", 0.4967, 0.0095, 0.9981], ["Si", 0.6727, 0.3388, 0.0019], ["Si", 0.8346, 0.6705, 0.0007], ["Si", 0.8345, 0.1698, 0.0003], ["C", 0.1705, 0.67, 0.0138], ["C", 0.332, 0.0077, 0.0131], ["C", 0.1657, 0.1735, 0.0128], ["C", 0.3371, 0.5027, 0.0134], ["C", 0.4983, 0.839, 0.0118], ["C", 0.5031, 0.3352, 0.0138], ["C", 0.6672, 0.6723, 0.0125], ["C", 0.8322, 0.0019, 0.0136], ["C", 0.6678, 0.1692, 0.0131], ["C", 0.8348, 0.5054, 0.0155], ["C", 0.0011, 0.8379, 0.0129], ["C", 0.9986, 0.3366, 0.014], ["Si", 0.1679, 0.6675, 0.0543], ["Si", 0.3332, 0.0016, 0.0537], ["Si", 0.1665, 0.1677, 0.0539], ["Si", 0.334, 0.5004, 0.0542], ["Si", 0.4997, 0.8345, 0.0534], ["Si", 0.5003, 0.3332, 0.0544], ["Si", 0.6667, 0.6681, 0.0538], ["Si", 0.8327, 0.9999, 0.0541], ["Si", 0.6666, 0.1665, 0.0541], ["Si", 0.8334, 0.5009, 0.0552], ["Si", 0.0002, 0.8343, 0.054], ["Si", 0.9996, 0.3334, 0.0545], ["C", 0.1667, 0.5, 0.0676], ["C", 0.3333, 0.8333, 0.0676], ["C", 0.1667, 1.0, 0.0676], ["C", 0.3333, 0.3333, 0.0676], ["C", 0.5, 0.6667, 0.0676], ["C", 0.5, 0.1667, 0.0676], ["C", 0.6667, 0.5, 0.0676], ["C", 0.8333, 0.8333, 0.0676], ["C", 0.6667, 1.0, 0.0676], ["C", 0.8333, 0.3333, 0.0676], ["C", 0.0, 0.6667, 0.0676], ["C", 0.0, 0.1667, 0.0676], ["Si", 0.1667, 0.5, 0.1084], ["Si", 0.3333, 0.8333, 0.1084], ["Si", 0.1667, 1.0, 0.1084], ["Si", 0.3333, 0.3333, 0.1084], ["Si", 0.5, 0.6667, 0.1084], ["Si", 0.5, 0.1667, 0.1084], ["Si", 0.6667, 0.5, 0.1084], ["Si", 0.8333, 0.8333, 0.1084], ["Si", 0.6667, 1.0, 0.1084], ["Si", 0.8333, 0.3333, 0.1084], ["Si", 0.0, 0.6667, 0.1084], ["Si", 0.0, 0.1667, 0.1084], ["C", 0.1667, 0.6667, 0.122], ["C", 0.3333, 0.0, 0.122], ["C", 0.1667, 0.1667, 0.122], ["C", 0.3333, 0.5, 0.122], ["C", 0.5, 0.8333, 0.122], ["C", 0.5, 0.3333, 0.122], ["C", 0.6667, 0.6667, 0.122], ["C", 0.8333, 0.0, 0.122], ["C", 0.6667, 0.1667, 0.122], ["C", 0.8333, 0.5, 0.122], ["C", 0.0, 0.8333, 0.122], ["C", 0.0, 0.3333, 0.122], ["Si", 0.1667, 0.6667, 0.1626], ["Si", 0.3333, 0.0, 0.1626], ["Si", 0.1667, 0.1667, 0.1626], ["Si", 0.3333, 0.5, 0.1626], ["Si", 0.5, 0.8333, 0.1626], ["Si", 0.5, 0.3333, 0.1626], ["Si", 0.6667, 0.6667, 0.1626], ["Si", 0.8333, 0.0, 0.1626], ["Si", 0.6667, 0.1667, 0.1626], ["Si", 0.8333, 0.5, 0.1626], ["Si", 0.0, 0.8333, 0.1626], ["Si", 0.0, 0.3333, 0.1626], ["C", 1.0, 0.5, 0.176], ["C", 0.1667, 0.8333, 0.176], ["C", 0.0, 0.0, 0.176], ["C", 0.1667, 0.3333, 0.176], ["C", 0.3333, 0.6667, 0.176], ["C", 0.3333, 0.1667, 0.176], ["C", 0.5, 0.5, 0.176], ["C", 0.6667, 0.8333, 0.176], ["C", 0.5, 1.0, 0.176], ["C", 0.6667, 0.3333, 0.176], ["C", 0.8333, 0.6667, 0.176], ["C", 0.8333, 0.1667, 0.176], ["Si", 1.0, 0.5, 0.2168], ["Si", 0.1667, 0.8333, 0.2168], ["Si", 0.0, 0.0, 0.2168], ["Si", 0.1667, 0.3333, 0.2168], ["Si", 0.3333, 0.6667, 0.2168], ["Si", 0.3333, 0.1667, 0.2168], ["Si", 0.5, 0.5, 0.2168], ["Si", 0.6667, 0.8333, 0.2168], ["Si", 0.5, 1.0, 0.2168], ["Si", 0.6667, 0.3333, 0.2168], ["Si", 0.8333, 0.6667, 0.2168], ["Si", 0.8333, 0.1667, 0.2168], ["C", 0.1667, 0.6667, 0.2304], ["C", 0.3333, 0.0, 0.2304], ["C", 0.1667, 0.1667, 0.2304], ["C", 0.3333, 0.5, 0.2304], ["C", 0.5, 0.8333, 0.2304], ["C", 0.5, 0.3333, 0.2304], ["C", 0.6667, 0.6667, 0.2304], ["C", 0.8333, 0.0, 0.2304], ["C", 0.6667, 0.1667, 0.2304], ["C", 0.8333, 0.5, 0.2304], ["C", 0.0, 0.8333, 0.2304], ["C", 0.0, 0.3333, 0.2304], ["H", 0.1667, 0.6667, 0.2534], ["H", 0.3333, 0.0, 0.2534], ["H", 0.1667, 0.1667, 0.2534], ["H", 0.3333, 0.5, 0.2534], ["H", 0.5, 0.8333, 0.2534], ["H", 0.5, 0.3333, 0.2534], ["H", 0.6667, 0.6667, 0.2534], ["H", 0.8333, 0.0, 0.2534], ["H", 0.6667, 0.1667, 0.2534], ["H", 0.8333, 0.5, 0.2534], ["H", 0.0, 0.8333, 0.2534], ["H", 0.0, 0.3333, 0.2534], ["O", 0.8317, 0.98, 0.8354], ["O", 0.5012, 0.4167, 0.7634], ["O", 0.2075, 0.7135, 0.7148], ["Y", 0.3051, 0.2212, 0.7213], ["Si", 0.8429, 0.3111, 0.8623], ["Y", 0.5469, 0.8035, 0.7655], ["O", 0.7155, 0.9076, 0.7319], ["O", 0.4293, 0.6673, 0.726], ["Si", 0.4681, 0.6646, 0.6917], ["O", 0.5055, 0.1775, 0.699], ["O", 0.7731, 0.2153, 0.7065], ["O", 0.6084, 0.2686, 0.7931], ["Si", 0.4712, 0.2765, 0.7836], ["Si", 0.7059, 0.8032, 0.8312], ["N", 0.8882, 0.1744, 0.7835], ["O", 0.3398, 0.6545, 0.9636], ["O", 0.2175, 0.9907, 0.7064], ["Y", 0.9278, 0.7872, 0.789], ["O", 0.7079, 0.7866, 0.7961], ["O", 0.3305, 0.2103, 0.9643], ["O", 0.5041, 0.3043, 0.9205], ["O", 0.7552, 0.2255, 0.8894], ["O", 0.5091, 0.493, 0.6264], ["N", 0.682, 0.8655, 0.9613], ["Si", 0.2063, 0.3638, 0.6636], ["O", 0.8229, 0.0288, 0.6691], ["O", 0.1995, 0.5775, 0.9184], ["Si", 0.6325, 0.8613, 0.9242], ["Si", 0.829, 0.9989, 0.6366], ["Si", 0.6749, 0.2906, 0.7068], ["O", 0.67, 0.3186, 0.6259], ["O", 0.9797, 0.0, 0.6256], ["O", 0.6378, 0.7075, 0.6901], ["Y", 0.0328, 0.5909, 0.8908], ["O", 0.1611, 0.3748, 0.9653], ["O", 0.8478, 0.4904, 0.9196], ["Si", 0.4221, 0.3519, 0.9427], ["Y", 0.0225, 0.7415, 0.7192], ["Si", 0.9889, 0.6724, 0.6387], ["N", 0.7455, 0.6864, 0.8513], ["O", 0.7042, 0.3574, 0.9661], ["O", 0.9894, 0.0165, 0.9645], ["Si", 0.7297, 0.5253, 0.84], ["Y", 0.1825, 0.5517, 0.7444], ["Si", 0.2563, 0.5054, 0.9422], ["O", 0.7931, 0.5499, 0.8075], ["O", 0.0527, 0.3255, 0.6782], ["O", 0.0599, 0.5178, 0.8068], ["O", 0.0267, 0.3783, 0.8681], ["O", 0.4308, 0.9328, 0.7545], ["N", 0.1166, 0.2561, 0.7409], ["O", 0.2506, 0.2424, 0.6745], ["O", 0.9246, 0.899, 0.7073], ["Y", 0.3891, 0.9267, 0.7064], ["Y", 0.1689, 0.9903, 0.6598], ["O", 0.2839, 0.3293, 0.8616], ["O", 0.0235, 0.0168, 0.7798], ["Si", 0.3763, 0.2531, 0.8444], ["O", 0.6912, 0.8549, 0.6235], ["O", 0.5689, 0.7091, 0.9089], ["O", 0.0722, 0.8612, 0.8301], ["O", 0.2491, 0.7662, 0.8371], ["Y", 0.9076, 0.1166, 0.7097], ["Y", 0.3011, 0.8339, 0.9315], ["O", 0.4742, 0.8066, 0.6745], ["Si", 0.8882, 0.1368, 0.8189], ["Y", 0.8602, 0.3224, 0.6557], ["Y", 0.5236, 0.3532, 0.6569], ["Si", 0.2489, 0.9243, 0.8325], ["O", 0.3402, 0.1597, 0.6277], ["O", 0.3358, 0.426, 0.9254], ["O", 0.341, 0.5197, 0.6757], ["O", 0.1422, 0.8489, 0.764], ["O", 0.34, 0.7019, 0.6251], ["Y", 0.8438, 0.3905, 0.7831], ["Y", 0.5012, 0.5878, 0.8709], ["O", 0.0607, 0.2258, 0.8294], ["O", 0.8307, 0.4617, 0.8574], ["O", 0.8381, 0.1489, 0.6225], ["O", 0.4907, 0.0321, 0.9637], ["O", 0.1809, 0.3501, 0.6285], ["Si", 0.0238, 0.1573, 0.769], ["O", 0.5208, 0.9837, 0.6247], ["N", 0.7553, 0.6632, 0.7394], ["O", 0.0081, 0.7346, 0.6707], ["O", 0.6906, 0.3764, 0.7372], ["O", 0.5385, 0.9396, 0.9172], ["O", 0.8082, 0.2215, 0.8327], ["O", 0.3601, 0.1366, 0.7618], ["O", 0.7369, 0.405, 0.68], ["Si", 0.8458, 0.0145, 0.9521], ["O", 0.5125, 0.4875, 0.9654], ["O", 0.1736, 0.8337, 0.9656], ["O", 0.8453, 0.6681, 0.6242], ["O", 0.1283, 0.82, 0.6227], ["O", 0.8352, 0.6469, 0.9657], ["Si", 0.3114, 0.9638, 0.77], ["O", 0.5099, 0.4295, 0.7086], ["Y", 0.6273, 0.1919, 0.9271], ["Si", 0.4119, 0.8466, 0.6451], ["Si", 0.8479, 0.5116, 0.9531], ["O", 0.2661, 0.5307, 0.8391], ["O", 0.3239, 0.6669, 0.7867], ["Si", 0.1555, 0.3648, 0.8492], ["O", 0.3666, 0.2735, 0.8098], ["O", 0.3223, 0.9101, 0.661], ["O", 0.988, 0.5105, 0.9672], ["O", 0.9794, 0.539, 0.749], ["O", 0.813, 0.9856, 0.9175], ["O", 0.3467, 0.9827, 0.804], ["O", 0.5499, 0.7657, 0.8429], ["Si", 0.224, 0.6287, 0.8158], ["Si", 0.6205, 0.4872, 0.7362], ["N", 0.1311, 0.8177, 0.8983], ["Y", 0.0583, 0.9355, 0.8742], ["Si", 0.7567, 0.7912, 0.7164], ["O", 0.5516, 0.399, 0.8503], ["N", 0.9958, 0.5226, 0.6288], ["O", 0.8403, 0.1597, 0.9641], ["N", 0.2994, 0.0763, 0.8549]]}, "structure_after_r2scan": {"lattice_angstrom": [[9.228, 5.328, 0.0], [-9.228, 5.328, 0.0], [0.0, 0.0, 46.455]], "sites_fractional": [["Si", 0.9977, 0.5001, 0.5917], ["Si", 0.1613, 0.8287, 0.5878], ["Si", 0.9997, 0.9974, 0.5882], ["Si", 0.1697, 0.3336, 0.593], ["Si", 0.3331, 0.6679, 0.5898], ["Si", 0.3358, 0.1628, 0.5924], ["Si", 0.5009, 0.4955, 0.592], ["Si", 0.6675, 0.8299, 0.588], ["Si", 0.5034, 0.994, 0.5901], ["Si", 0.6663, 0.329, 0.5911], ["Si", 0.8306, 0.6623, 0.5887], ["Si", 0.8337, 0.1625, 0.5877], ["C", 0.1652, 0.6636, 0.5761], ["C", 0.3342, 0.9959, 0.5777], ["C", 0.1689, 0.1663, 0.5782], ["C", 0.3336, 0.4991, 0.5784], ["C", 0.5009, 0.8296, 0.5756], ["C", 0.4994, 0.3289, 0.5773], ["C", 0.6647, 0.6625, 0.5765], ["C", 0.8343, 0.9977, 0.5747], ["C", 0.6666, 0.1629, 0.5766], ["C", 0.8313, 0.4958, 0.5761], ["C", 0.9973, 0.8317, 0.5749], ["C", 0.0021, 0.3332, 0.5783], ["Si", 0.166, 0.6656, 0.5357], ["Si", 0.3339, 0.9997, 0.5363], ["Si", 0.1677, 0.1673, 0.5365], ["Si", 0.3332, 0.4995, 0.5367], ["Si", 0.4999, 0.8325, 0.5354], ["Si", 0.4998, 0.3325, 0.5365], ["Si", 0.6658, 0.6652, 0.5358], ["Si", 0.8335, 0.9995, 0.5348], ["Si", 0.6662, 0.1661, 0.5358], ["Si", 0.8327, 0.4988, 0.5359], ["Si", 0.9992, 0.8331, 0.535], ["Si", 0.001, 0.3342, 0.5365], ["C", 0.1667, 0.5, 0.5223], ["C", 0.3333, 0.8333, 0.5223], ["C", 0.1667, 1.0, 0.5223], ["C", 0.3333, 0.3333, 0.5223], ["C", 0.5, 0.6667, 0.5223], ["C", 0.5, 0.1667, 0.5223], ["C", 0.6667, 0.5, 0.5223], ["C", 0.8333, 0.8333, 0.5223], ["C", 0.6667, 1.0, 0.5223], ["C", 0.8333, 0.3333, 0.5223], ["C", 0.0, 0.6667, 0.5223], ["C", 0.0, 0.1667, 0.5223], ["Si", 0.1667, 0.5, 0.4815], ["Si", 0.3333, 0.8333, 0.4815], ["Si", 0.1667, 1.0, 0.4815], ["Si", 0.3333, 0.3333, 0.4815], ["Si", 0.5, 0.6667, 0.4815], ["Si", 0.5, 0.1667, 0.4815], ["Si", 0.6667, 0.5, 0.4815], ["Si", 0.8333, 0.8333, 0.4815], ["Si", 0.6667, 1.0, 0.4815], ["Si", 0.8333, 0.3333, 0.4815], ["Si", 0.0, 0.6667, 0.4815], ["Si", 0.0, 0.1667, 0.4815], ["C", 0.1667, 0.6667, 0.4679], ["C", 0.3333, 0.0, 0.4679], ["C", 0.1667, 0.1667, 0.4679], ["C", 0.3333, 0.5, 0.4679], ["C", 0.5, 0.8333, 0.4679], ["C", 0.5, 0.3333, 0.4679], ["C", 0.6667, 0.6667, 0.4679], ["C", 0.8333, 0.0, 0.4679], ["C", 0.6667, 0.1667, 0.4679], ["C", 0.8333, 0.5, 0.4679], ["C", 0.0, 0.8333, 0.4679], ["C", 0.0, 0.3333, 0.4679], ["Si", 0.1667, 0.6667, 0.4273], ["Si", 0.3333, 0.0, 0.4273], ["Si", 0.1667, 0.1667, 0.4273], ["Si", 0.3333, 0.5, 0.4273], ["Si", 0.5, 0.8333, 0.4273], ["Si", 0.5, 0.3333, 0.4273], ["Si", 0.6667, 0.6667, 0.4273], ["Si", 0.8333, 0.0, 0.4273], ["Si", 0.6667, 0.1667, 0.4273], ["Si", 0.8333, 0.5, 0.4273], ["Si", 0.0, 0.8333, 0.4273], ["Si", 0.0, 0.3333, 0.4273], ["C", 1.0, 0.5, 0.4139], ["C", 0.1667, 0.8333, 0.4139], ["C", 0.0, 0.0, 0.4139], ["C", 0.1667, 0.3333, 0.4139], ["C", 0.3333, 0.6667, 0.4139], ["C", 0.3333, 0.1667, 0.4139], ["C", 0.5, 0.5, 0.4139], ["C", 0.6667, 0.8333, 0.4139], ["C", 0.5, 1.0, 0.4139], ["C", 0.6667, 0.3333, 0.4139], ["C", 0.8333, 0.6667, 0.4139], ["C", 0.8333, 0.1667, 0.4139], ["Si", 1.0, 0.5, 0.3731], ["Si", 0.1667, 0.8333, 0.3731], ["Si", 0.0, 0.0, 0.3731], ["Si", 0.1667, 0.3333, 0.3731], ["Si", 0.3333, 0.6667, 0.3731], ["Si", 0.3333, 0.1667, 0.3731], ["Si", 0.5, 0.5, 0.3731], ["Si", 0.6667, 0.8333, 0.3731], ["Si", 0.5, 1.0, 0.3731], ["Si", 0.6667, 0.3333, 0.3731], ["Si", 0.8333, 0.6667, 0.3731], ["Si", 0.8333, 0.1667, 0.3731], ["C", 0.1667, 0.6667, 0.3595], ["C", 0.3333, 0.0, 0.3595], ["C", 0.1667, 0.1667, 0.3595], ["C", 0.3333, 0.5, 0.3595], ["C", 0.5, 0.8333, 0.3595], ["C", 0.5, 0.3333, 0.3595], ["C", 0.6667, 0.6667, 0.3595], ["C", 0.8333, 0.0, 0.3595], ["C", 0.6667, 0.1667, 0.3595], ["C", 0.8333, 0.5, 0.3595], ["C", 0.0, 0.8333, 0.3595], ["C", 0.0, 0.3333, 0.3595], ["H", 0.1667, 0.6667, 0.3365], ["H", 0.3333, 0.0, 0.3365], ["H", 0.1667, 0.1667, 0.3365], ["H", 0.3333, 0.5, 0.3365], ["H", 0.5, 0.8333, 0.3365], ["H", 0.5, 0.3333, 0.3365], ["H", 0.6667, 0.6667, 0.3365], ["H", 0.8333, 0.0, 0.3365], ["H", 0.6667, 0.1667, 0.3365], ["H", 0.8333, 0.5, 0.3365], ["H", 0.0, 0.8333, 0.3365], ["H", 0.0, 0.3333, 0.3365], ["Si", 0.0003, 0.5042, 0.0019], ["Si", 0.1685, 0.8363, 0.9992], ["Si", 0.9997, 0.0035, 0.0002], ["Si", 0.1648, 0.3404, 1.0], ["Si", 0.3344, 0.6658, 0.9997], ["Si", 0.3326, 0.1745, 0.999], ["Si", 0.5039, 0.5002, 0.0004], ["Si", 0.6635, 0.8365, 0.9982], ["Si", 0.496, 0.0076, 0.998], ["Si", 0.672, 0.3376, 0.0017], ["Si", 0.834, 0.6683, 0.0002], ["Si", 0.8336, 0.1682, 0.0003], ["C", 0.1695, 0.6687, 0.0135], ["C", 0.3314, 0.0063, 0.0129], ["C", 0.1654, 0.1718, 0.0126], ["C", 0.336, 0.5012, 0.0134], ["C", 0.4973, 0.8371, 0.0117], ["C", 0.5026, 0.3343, 0.0137], ["C", 0.667, 0.6705, 0.0124], ["C", 0.8318, 0.0009, 0.0137], ["C", 0.6673, 0.1681, 0.013], ["C", 0.8344, 0.504, 0.0153], ["C", 0.0004, 0.8363, 0.0126], ["C", 0.9981, 0.3354, 0.0138], ["Si", 0.1677, 0.6672, 0.0541], ["Si", 0.333, 0.0014, 0.0536], ["Si", 0.1664, 0.1674, 0.0538], ["Si", 0.3338, 0.5001, 0.0541], ["Si", 0.4992, 0.834, 0.0533], ["Si", 0.5003, 0.3329, 0.0543], ["Si", 0.6668, 0.6676, 0.0537], ["Si", 0.8327, 0.9997, 0.0541], ["Si", 0.6665, 0.1663, 0.054], ["Si", 0.8334, 0.5007, 0.055], ["Si", 0.0, 0.8338, 0.0538], ["Si", 0.9994, 0.3331, 0.0544], ["C", 0.1667, 0.5, 0.0676], ["C", 0.3333, 0.8333, 0.0676], ["C", 0.1667, 1.0, 0.0676], ["C", 0.3333, 0.3333, 0.0676], ["C", 0.5, 0.6667, 0.0676], ["C", 0.5, 0.1667, 0.0676], ["C", 0.6667, 0.5, 0.0676], ["C", 0.8333, 0.8333, 0.0676], ["C", 0.6667, 1.0, 0.0676], ["C", 0.8333, 0.3333, 0.0676], ["C", 0.0, 0.6667, 0.0676], ["C", 0.0, 0.1667, 0.0676], ["Si", 0.1667, 0.5, 0.1084], ["Si", 0.3333, 0.8333, 0.1084], ["Si", 0.1667, 1.0, 0.1084], ["Si", 0.3333, 0.3333, 0.1084], ["Si", 0.5, 0.6667, 0.1084], ["Si", 0.5, 0.1667, 0.1084], ["Si", 0.6667, 0.5, 0.1084], ["Si", 0.8333, 0.8333, 0.1084], ["Si", 0.6667, 1.0, 0.1084], ["Si", 0.8333, 0.3333, 0.1084], ["Si", 0.0, 0.6667, 0.1084], ["Si", 0.0, 0.1667, 0.1084], ["C", 0.1667, 0.6667, 0.122], ["C", 0.3333, 0.0, 0.122], ["C", 0.1667, 0.1667, 0.122], ["C", 0.3333, 0.5, 0.122], ["C", 0.5, 0.8333, 0.122], ["C", 0.5, 0.3333, 0.122], ["C", 0.6667, 0.6667, 0.122], ["C", 0.8333, 0.0, 0.122], ["C", 0.6667, 0.1667, 0.122], ["C", 0.8333, 0.5, 0.122], ["C", 0.0, 0.8333, 0.122], ["C", 0.0, 0.3333, 0.122], ["Si", 0.1667, 0.6667, 0.1626], ["Si", 0.3333, 0.0, 0.1626], ["Si", 0.1667, 0.1667, 0.1626], ["Si", 0.3333, 0.5, 0.1626], ["Si", 0.5, 0.8333, 0.1626], ["Si", 0.5, 0.3333, 0.1626], ["Si", 0.6667, 0.6667, 0.1626], ["Si", 0.8333, 0.0, 0.1626], ["Si", 0.6667, 0.1667, 0.1626], ["Si", 0.8333, 0.5, 0.1626], ["Si", 0.0, 0.8333, 0.1626], ["Si", 0.0, 0.3333, 0.1626], ["C", 1.0, 0.5, 0.176], ["C", 0.1667, 0.8333, 0.176], ["C", 0.0, 0.0, 0.176], ["C", 0.1667, 0.3333, 0.176], ["C", 0.3333, 0.6667, 0.176], ["C", 0.3333, 0.1667, 0.176], ["C", 0.5, 0.5, 0.176], ["C", 0.6667, 0.8333, 0.176], ["C", 0.5, 1.0, 0.176], ["C", 0.6667, 0.3333, 0.176], ["C", 0.8333, 0.6667, 0.176], ["C", 0.8333, 0.1667, 0.176], ["Si", 1.0, 0.5, 0.2168], ["Si", 0.1667, 0.8333, 0.2168], ["Si", 0.0, 0.0, 0.2168], ["Si", 0.1667, 0.3333, 0.2168], ["Si", 0.3333, 0.6667, 0.2168], ["Si", 0.3333, 0.1667, 0.2168], ["Si", 0.5, 0.5, 0.2168], ["Si", 0.6667, 0.8333, 0.2168], ["Si", 0.5, 1.0, 0.2168], ["Si", 0.6667, 0.3333, 0.2168], ["Si", 0.8333, 0.6667, 0.2168], ["Si", 0.8333, 0.1667, 0.2168], ["C", 0.1667, 0.6667, 0.2304], ["C", 0.3333, 0.0, 0.2304], ["C", 0.1667, 0.1667, 0.2304], ["C", 0.3333, 0.5, 0.2304], ["C", 0.5, 0.8333, 0.2304], ["C", 0.5, 0.3333, 0.2304], ["C", 0.6667, 0.6667, 0.2304], ["C", 0.8333, 0.0, 0.2304], ["C", 0.6667, 0.1667, 0.2304], ["C", 0.8333, 0.5, 0.2304], ["C", 0.0, 0.8333, 0.2304], ["C", 0.0, 0.3333, 0.2304], ["H", 0.1667, 0.6667, 0.2534], ["H", 0.3333, 0.0, 0.2534], ["H", 0.1667, 0.1667, 0.2534], ["H", 0.3333, 0.5, 0.2534], ["H", 0.5, 0.8333, 0.2534], ["H", 0.5, 0.3333, 0.2534], ["H", 0.6667, 0.6667, 0.2534], ["H", 0.8333, 0.0, 0.2534], ["H", 0.6667, 0.1667, 0.2534], ["H", 0.8333, 0.5, 0.2534], ["H", 0.0, 0.8333, 0.2534], ["H", 0.0, 0.3333, 0.2534], ["O", 0.8051, 0.934, 0.8373], ["O", 0.4751, 0.3717, 0.7632], ["O", 0.1847, 0.6827, 0.7137], ["Y", 0.2892, 0.1917, 0.7225], ["Si", 0.8325, 0.2787, 0.8644], ["Y", 0.5219, 0.7686, 0.7672], ["O", 0.6932, 0.8762, 0.7342], ["O", 0.4105, 0.6416, 0.726], ["Si", 0.456, 0.6438, 0.6921], ["O", 0.4881, 0.1481, 0.7003], ["O", 0.7568, 0.1861, 0.7061], ["O", 0.5859, 0.2241, 0.7927], ["Si", 0.4489, 0.235, 0.7844], ["Si", 0.6792, 0.7565, 0.8335], ["N", 0.8724, 0.1391, 0.7865], ["O", 0.3359, 0.6486, 0.9633], ["O", 0.2004, 0.9652, 0.7067], ["Y", 0.9018, 0.7459, 0.7907], ["O", 0.6769, 0.743, 0.7983], ["O", 0.3324, 0.2083, 0.964], ["O", 0.5061, 0.31, 0.9198], ["O", 0.7473, 0.2019, 0.8923], ["O", 0.5069, 0.487, 0.6264], ["N", 0.6815, 0.8621, 0.9617], ["Si", 0.1943, 0.3454, 0.664], ["O", 0.8323, 0.0063, 0.6695], ["O", 0.1939, 0.566, 0.9178], ["Si", 0.6302, 0.8503, 0.9249], ["Si", 0.8306, 0.9899, 0.6365], ["Si", 0.6577, 0.2604, 0.7072], ["O", 0.667, 0.3152, 0.626], ["O", 0.9804, 0.9935, 0.6246], ["O", 0.6243, 0.6833, 0.6917], ["Y", 0.0299, 0.5748, 0.8883], ["O", 0.16, 0.3684, 0.965], ["O", 0.847, 0.4827, 0.9189], ["Si", 0.4226, 0.3512, 0.943], ["Y", 0.0031, 0.7148, 0.7194], ["Si", 0.9849, 0.6649, 0.6385], ["N", 0.7284, 0.644, 0.8522], ["O", 0.7031, 0.356, 0.9659], ["O", 0.9873, 0.0142, 0.9646], ["Si", 0.7119, 0.4838, 0.8409], ["Y", 0.1606, 0.5205, 0.7433], ["Si", 0.2529, 0.4995, 0.9422], ["O", 0.7674, 0.5062, 0.8078], ["O", 0.0443, 0.3156, 0.6789], ["O", 0.0309, 0.4824, 0.8077], ["O", 0.0153, 0.3445, 0.8696], ["O", 0.4046, 0.8943, 0.7552], ["N", 0.093, 0.2158, 0.7422], ["O", 0.2335, 0.2211, 0.6753], ["O", 0.9047, 0.8679, 0.7112], ["Y", 0.3692, 0.8979, 0.7072], ["Y", 0.1645, 0.9782, 0.6598], ["O", 0.2713, 0.2945, 0.8629], ["O", 0.999, 0.9758, 0.7817], ["Si", 0.3618, 0.2166, 0.8454], ["O", 0.69, 0.8495, 0.6233], ["O", 0.5783, 0.6975, 0.9106], ["O", 0.0506, 0.822, 0.8315], ["O", 0.2218, 0.7198, 0.8391], ["Y", 0.8895, 0.086, 0.7112], ["Y", 0.292, 0.8201, 0.9304], ["O", 0.4652, 0.7881, 0.675], ["Si", 0.8673, 0.094, 0.8217], ["Y", 0.8564, 0.3181, 0.656], ["Y", 0.5148, 0.3437, 0.657], ["Si", 0.2267, 0.882, 0.8345], ["O", 0.3365, 0.1539, 0.6277], ["O", 0.3352, 0.4229, 0.9249], ["O", 0.3344, 0.5002, 0.6751], ["O", 0.1165, 0.8092, 0.7644], ["O", 0.3369, 0.6931, 0.625], ["Y", 0.8229, 0.3516, 0.7832], ["Y", 0.497, 0.5478, 0.8768], ["O", 0.0381, 0.1749, 0.8336], ["O", 0.8186, 0.4267, 0.8577], ["O", 0.8358, 0.1409, 0.6237], ["O", 0.4911, 0.0302, 0.9637], ["O", 0.1741, 0.3375, 0.6287], ["Si", 0.0027, 0.1179, 0.7707], ["O", 0.516, 0.9745, 0.6253], ["N", 0.7311, 0.6283, 0.7413], ["O", 0.9997, 0.7225, 0.6706], ["O", 0.673, 0.3447, 0.7378], ["O", 0.529, 0.9196, 0.9175], ["O", 0.7894, 0.1788, 0.8361], ["O", 0.3323, 0.0947, 0.7634], ["O", 0.7208, 0.3806, 0.6812], ["Si", 0.8433, 0.0109, 0.9521], ["O", 0.5098, 0.4868, 0.9654], ["O", 0.1743, 0.8323, 0.965], ["O", 0.8439, 0.6647, 0.6238], ["O", 0.1253, 0.8125, 0.6227], ["O", 0.8346, 0.6436, 0.965], ["Si", 0.2849, 0.9225, 0.7714], ["O", 0.493, 0.4011, 0.7091], ["Y", 0.6218, 0.1858, 0.9285], ["Si", 0.4081, 0.8349, 0.6454], ["Si", 0.8476, 0.5085, 0.9522], ["O", 0.2402, 0.483, 0.8368], ["O", 0.2958, 0.6292, 0.7869], ["Si", 0.1394, 0.3244, 0.8504], ["O", 0.3505, 0.239, 0.8109], ["O", 0.3158, 0.8949, 0.6614], ["O", 0.9868, 0.5073, 0.9668], ["O", 0.9578, 0.5012, 0.7488], ["O", 0.8102, 0.9781, 0.9177], ["O", 0.3199, 0.9326, 0.8052], ["O", 0.5254, 0.7138, 0.8473], ["Si", 0.1968, 0.5857, 0.8162], ["Si", 0.5998, 0.4525, 0.7371], ["N", 0.1207, 0.7973, 0.8974], ["Y", 0.0424, 0.9122, 0.8744], ["Si", 0.7366, 0.7605, 0.7193], ["O", 0.5372, 0.3559, 0.8516], ["N", 0.9911, 0.5152, 0.6287], ["O", 0.8377, 0.1561, 0.964], ["N", 0.2828, 0.0395, 0.8551]]}, "definitions": "The barrier for holes is the channel's valence edge less the insulator's, and that for electrons is the insulator's conduction edge less the channel's. By our own rule, the glass's valence edge passes over one filled level for every 20 anions, which in oxides usually puts it 0.2 to 0.7 eV under the highest, and with nitrogen can put it further. Its conduction edge passes over up to as many empty levels that are spread over fewer than ten atoms.", "run_times": ["r²SCAN and HSE06 on the channel's crystal (8 atoms): 8 s on 16 vCPUs (Intel Xeon).", "melt, quench and vibrations of the glass with PET-MAD, 6 runs (109 atoms): 1,923 to 4,652 s each on 4 vCPUs (AMD EPYC).", "r²SCAN relaxation of the glass in the DFT code, 6 runs (109 atoms): 134 to 422 s each on 16 vCPUs (AMD EPYC, Intel Xeon).", "levels of the glass in the DFT code, once with HSE06 and twice with dielectric-dependent PBE0, 6 runs (109 atoms): 212 to 875 s each on 16 vCPUs (AMD EPYC, Intel Xeon).", "melt and quench of the insulator on the channel with PET-MAD, 10 runs (288 atoms): 916 to 1,949 s each on 16 vCPUs (AMD EPYC, Intel Xeon).", "r²SCAN relaxation of the stack in the DFT code, 10 runs (384 atoms): 210 to 417 s each on 16 vCPUs (AMD EPYC, Intel Xeon)."]}